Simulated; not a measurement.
{"formula": "EuTiO3", "space_group": "Pm-3m", "property": "relaxed structure and ground state", "method": {"name": "LDA", "program": "dft", "in_general": "The crystal is relaxed with density functional theory in a plane-wave PAW code, using LDA, the local density approximation, with spin. DFT starts from a learned potential's guess (PET-MAD or PET-OMat) where that lies near the starting structure, and from the starting structure too where the guess goes far. A few collinear magnetic orders are tried wherever a moment survives, and the relaxation keeps the starting symmetry unless such an order lowers it. All this is at 0 K, for perfectly ordered crystals, without zero-point energy, spin–orbit coupling, a Hubbard U or long-range dispersion forces.", "caveats": ["The ground state's runs didn't search the filling of the open d or f shell, so a state of lower energy, perhaps with a gap, may have been missed.", "Its PAW files were made for PBE, and in tests two programs' LDA formation energies typically differed by 0.01 eV per atom, and by 0.02 in oxides."]}, "caution": "Some of these results are doubtful; see the notes after them.", "values": {"volume_Å3_per_atom": 11.32, "density_g_per_cm3": 7.27, "formation_energy_eV_per_atom": -3.546, "band_gap_eV": 0.0, "magnetic_order": "antiferromagnetic", "net_spin_moment_μB_per_formula_unit": 0.0, "largest_atomic_spin_moment_μB": 6.58}, "structure": {"cell": {"a": 3.839}, "sites": [["Eu", "1a", 0, 0, 0], ["Ti", "1b", 0.5, 0.5, 0.5], ["O", "3c", 0, 0.5, 0.5]], "relaxed_in": "LDA", "starting_structure": "a measured one from the Crystallography Open Database", "before_relaxation": {"space_group": "Pm-3m", "cell": {"a": 3.905}, "sites": [["Eu", "1a", 0, 0, 0], ["Ti", "1b", 0.5, 0.5, 0.5], ["O", "3c", 0, 0.5, 0.5]]}}, "measured": ["Measured at an unlisted temperature: a = 3.905 Å (Brous et al., Acta Crystallographica 6, 67, 1953; COD 2310755). The relaxed volume is 5.0% smaller."], "notes_on_the_results": {"notes": ["Relaxed EuTiO₃: space group Pm-3m, 5 atoms in the primitive cell, 11.32 Å³ per atom, 7.27 g/cm³", "Neighbours: Eu has 12 O at 2.71 Å [EuO₁₂ cuboctahedron]. Ti has 6 O at 1.92 Å [TiO₆ octahedron]. O has 2 Ti at 1.92 Å (180° apart) and 4 Eu at 2.71 Å. The shortest Eu–Ti distance is 3.32 Å, Eu–Eu 3.84 Å and Ti–Ti 3.84 Å.", "Formation energy: −3.546 eV per atom, from bcc Eu (space group Im-3m, antiferromagnetic in LDA), ω-Ti (space group P6/mmm; LDA puts this form 24 meV per atom lower than hcp Ti) and O₂ molecules.", "Magnetism: antiferromagnetic, with no net moment. Spins are opposed in all of the Eu–Eu pairs at 3.84 Å and in none at 5.43 Å. The spins form alternating (111) layers, 2.2 Å apart. The pairs that O bridges at over 140° are Eu–O–Eu at 5.43 Å (180°), all parallel. The moments within atomic spheres, whose radii are about 0.4 of each atom's shortest bond and so grow with it, are Eu ±6.58 μB.", "This is the lowest state found from 16 collinear starts. On the structure relaxed from parallel spins, rougher runs with fewer k-points give the states these energies in meV per Eu, by the share of Eu–Eu pairs that are opposed: this order (all at 3.84 Å and none at 5.43 Å), −7.3; parallel, 0; 1/3 at 3.84 Å and 2/3 at 5.43 Å, +4.0; 2/3 at 3.84 Å and 2/3 at 5.43 Å, +6.1. With the full k-points, and relaxed only where that promised a gain, this state lies 6.8 meV per Eu below parallel spins. This order promised next to none, so its structure is the one to which the parallel start relaxed.", "Band gap (LDA): none, as the valence and conduction bands overlap, by at least 0.08 eV. The density of states at the Fermi level, averaged over about 0.1 eV, is 0.54 per eV per atom. But LDA puts europium's filled 4f states too high, which often closes a gap. The electrons here nearly fill whole bands, so the real crystal may well be a semiconductor."], "on_the_method": {"caveats": ["The density of states at the Fermi level, averaged over about 0.1 eV, is 0.54 per eV per atom. But LDA puts europium's filled 4f states too high, which often closes a gap."]}}, "run_times": {"this_calculation": ["LDA single point, 26 runs (spin-polarised): from 3 s (5 atoms, 256 k-points) to 16 s (20 atoms, 108 k-points, light settings) on 4 vCPUs, summing to 2.5 min.", "LDA relaxation (5 atoms, 686 k-points, spin-polarised, 5 steps): 6 s on 4 vCPUs (Intel Xeon).", "LDA single point with band energies (10 atoms, 9×9×9 k-mesh, bands at 72 k-points, spin-polarised): 20 s on 4 vCPUs (Intel Xeon).", "Together these used 12 vCPU-minutes."]}}